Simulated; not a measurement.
{"material": "amorphous SiO₂/largely crystalline HfO₂ with an oxide layer of 50% Be and 50% Nb", "family": "dipole layers between amorphous silica and largely crystalline hafnia", "design": {"dopant": "Nb", "codopant": "Be", "share": 50}, "added_cations_1e14_per_cm2": {"Be": 3.63, "Nb": 3.63}, "method": "Learned potentials made this structure. NEP89 quenched the two films, and PET-MAD relaxed them, and then, with every mass set to 25 u, melted the middle of the stack at 5000 K, held it at 3200 K for 4.5 ps, cooled it to 1400 K in 9 ps and then to 100 K, and relaxed it. r²SCAN at 500 eV (PAW, Γ point, dipole correction) then relaxed it for up to 12 steps, towards 0.12 eV/Å. Atoms tagged 0 stayed where the potentials put them, and those tagged 2 moved as one body. The undoped stacks' and crystalline oxides' values were calculated beforehand in the DFT code, with the same PAW files. A threshold shift is the vacuum step of a blank, which is the same stack with a layer of HfO₂, less this stack's.", "check_against_measurements": "This method missed its check: for six elements, differences between mean shifts were 0.32 V off, where 0.25 was allowed and predicting no change gives 0.44. That supports a large change's direction, and not its size. The other quantities are unchecked. No measured shift was compared for Be. No measured shift was compared for Nb.", "limits": "There is no silicon channel, gate metal or fixed charge, and the layer was put at the interface by hand. The potentials have no explicit long-range electrostatics. PET-MAD's energies favour large dipoles more than r²SCAN's do, so it probably exaggerates differences between layers. The slab's free faces can set its gap. The melt's height is fixed by an assumed volume for each oxide, which the added thickness mostly repeats.", "note": "This is one small glass. Its step scatters from glass to glass by 0.6 to 1.2 V, depending on the layer, so only the mean of many is a prediction. A state's shares are as the DFT code divides it among the atoms, and another division would give other shares.", "zero_of_the_shifts": "The blank only adds HfO₂ to HfO₂, which should shift nothing, yet its vacuum step lies 0.26 ± 0.05 V from that of the stack with no layer, for an unknown cause. So the zero of these shifts is unsure by about that much, and those from the blank were mostly more negative than the measured ones. This layer's mean shift is negative from the blank and positive from the stack with no layer, so the calculation doesn't show which way it moves a threshold.", "threshold_shift_of_all_cells_V": {"mean": -0.103, "standard_error": 0.074, "cells": 126, "mean_from_the_stack_with_no_layer": 0.166}, "r2SCAN": {"vacuum_step_hafnia_less_silica_eV": -0.548, "slab_gap_eV": 3.598, "highest_filled_state_shares": {"O": 0.95, "Si": 0.0, "Hf": 0.05, "Be": 0.0, "Nb": 0.0}, "lowest_empty_state_shares": {"O": 0.32, "Si": 0.0, "Hf": 0.05, "Be": 0.01, "Nb": 0.62}, "threshold_shift_V": -0.402, "largest_force_left_eV_per_angstrom": 0.093, "dopants": {"Be": {"effective_coordination_number": 3.09, "oxygen_bond_angstrom": 1.563, "share_of_its_oxygens_on_Si": 0.27, "share_of_its_oxygens_on_Hf": 0.45}, "Nb": {"effective_coordination_number": 4.44, "oxygen_bond_angstrom": 1.898, "share_of_its_oxygens_on_Si": 0.12, "share_of_its_oxygens_on_Hf": 0.62}}, "Si_O_Si_bridges": 45, "oxygens_on_one_Si": 6, "O_O_bonds": 0}, "structure_from_the_learned_potentials": {"cell_angstrom": [10.5, 10.5, 29.0], "elements": "O O O O Si O O Si O O O Si O O Si O O Si O O O O O O O O O O Si O Si O Si O O Si O Si O O O O Si O Si O O Si O O Si Si Si O O Si O O O O O Si Si O Si Si O Si Si Si O O O O O O O O O O Hf Hf Hf Hf Hf O Hf O O Hf Hf O O O O O O O O Hf O O O Hf Hf O Hf O O Hf Hf O Hf O O Hf O O O O O O Hf O O Hf Hf Hf O O Hf Hf Hf O Hf O O O O O O O O O O Be Nb Be O O O Be O O O O O O O O Nb O Nb Be O Nb", "tags": "0100001010110000100011001011011001110111011010101010100011111110001101102121212122212111221212222211221212211112222121111221121121112222111112211111111111111111111111", "positions_angstrom": [[1.927, 1.31, 7.826], [5.156, 7.159, 11.84], [3.949, 4.829, 6.055], [0.362, 1.265, 5.705], [1.901, 1.433, 6.193], [4.692, 8.739, 5.571], [3.297, 6.462, 13.574], [2.369, 4.428, 6.185], [1.954, 1.148, 12.195], [0.579, 6.617, 7.629], [2.407, 7.465, 11.275], [3.633, 7.517, 12.397], [9.398, 4.539, 7.406], [5.057, 4.369, 8.256], [8.849, 8.543, 6.251], [2.846, 0.21, 5.679], [0.865, 9.179, 12.258], [0.757, 1.27, 8.943], [10.086, 7.746, 5.53], [2.122, 8.178, 6.05], [9.776, 0.641, 12.024], [0.095, 6.626, 12.296], [7.41, 8.107, 5.618], [7.438, 3.297, 8.631], [5.483, 2.666, 10.164], [5.612, 6.641, 6.865], [4.977, 7.792, 9.495], [3.65, 8.953, 13.208], [5.364, 5.053, 6.825], [8.951, 2.488, 10.545], [9.968, 5.304, 12.999], [6.166, 9.104, 7.689], [8.04, 3.655, 7.154], [0.051, 3.993, 12.133], [10.36, 4.884, 9.706], [8.789, 8.497, 9.487], [9.86, 1.13, 8.138], [0.794, 0.159, 11.651], [2.329, 5.542, 16.066], [0.892, 2.585, 9.887], [2.357, 2.89, 5.632], [8.533, 10.113, 9.914], [6.035, 6.977, 10.45], [6.804, 4.389, 6.344], [10.274, 3.508, 10.621], [1.598, 4.3, 7.641], [4.706, 1.105, 12.155], [5.981, 8.136, 6.381], [7.053, 1.006, 11.556], [1.528, 5.65, 5.43], [5.574, 1.188, 10.776], [9.491, 1.085, 6.551], [6.123, 3.949, 9.389], [8.904, 10.156, 6.099], [3.611, 9.394, 7.877], [0.962, 7.053, 6.112], [6.211, 1.442, 14.553], [10.224, 8.028, 10.158], [7.506, 7.698, 10.185], [0.946, 0.071, 10.02], [6.289, 5.36, 10.218], [8.612, 0.921, 10.931], [3.301, 1.636, 12.938], [8.875, 8.168, 7.825], [4.966, 9.235, 8.768], [0.256, 5.11, 8.144], [2.5, 9.144, 15.784], [0.765, 7.775, 11.434], [3.306, 9.262, 6.278], [3.536, 9.648, 14.68], [5.221, 10.499, 9.763], [8.444, 2.309, 6.331], [2.573, 6.53, 23.508], [2.603, 0.391, 19.924], [2.569, 1.281, 23.51], [8.171, 3.38, 14.739], [6.071, 8.971, 23.566], [9.462, 2.436, 19.788], [4.318, 1.321, 21.556], [2.452, 7.978, 19.652], [9.572, 5.159, 22.036], [4.321, 2.574, 23.14], [0.822, 7.823, 23.138], [5.86, 4.08, 18.358], [7.82, 7.824, 23.138], [9.225, 6.538, 17.021], [9.641, 3.827, 18.435], [9.467, 10.487, 19.946], [7.82, 1.323, 21.555], [0.821, 2.573, 23.139], [0.7, 1.193, 19.482], [2.572, 8.971, 23.57], [5.06, 7.371, 15.803], [0.823, 4.045, 21.75], [0.817, 1.322, 21.554], [2.571, 3.722, 23.568], [9.57, 6.528, 23.508], [7.818, 6.573, 21.553], [10.479, 5.412, 14.55], [0.871, 6.685, 19.36], [6.069, 6.53, 23.508], [9.571, 3.719, 23.561], [2.58, 5.399, 19.75], [2.573, 10.409, 22.041], [2.59, 4.083, 17.656], [6.071, 1.281, 23.51], [6.071, 5.16, 22.037], [6.36, 2.487, 19.467], [9.707, 5.298, 19.914], [8.0, 6.561, 19.313], [4.48, 1.237, 19.457], [7.821, 9.296, 21.75], [6.071, 10.41, 22.04], [9.572, 8.968, 23.561], [6.072, 3.721, 23.565], [7.772, 1.065, 19.18], [4.319, 6.571, 21.551], [6.844, 7.78, 18.403], [0.689, 10.091, 18.249], [3.306, 2.902, 16.274], [5.964, 5.593, 19.886], [4.321, 4.044, 21.751], [4.321, 7.822, 23.138], [0.668, 5.12, 17.806], [6.476, 0.481, 17.238], [7.821, 2.574, 23.139], [5.992, 8.908, 16.973], [4.681, 1.476, 16.11], [4.321, 9.294, 21.751], [1.084, 2.729, 18.288], [2.492, 9.232, 17.867], [4.157, 6.748, 19.391], [9.573, 10.409, 22.038], [0.825, 9.296, 21.752], [2.571, 5.159, 22.038], [7.82, 4.046, 21.749], [6.093, 0.017, 19.903], [1.277, 7.567, 17.51], [10.399, 8.22, 15.274], [8.73, 9.713, 17.71], [3.998, 3.095, 18.88], [9.571, 1.277, 23.511], [0.82, 6.57, 21.554], [9.67, 7.856, 19.425], [4.354, 5.426, 17.74], [4.954, 3.816, 13.458], [4.018, 6.0, 15.282], [6.258, 1.837, 13.066], [4.357, 8.36, 18.14], [3.592, 3.166, 13.15], [8.574, 2.232, 17.485], [7.54, 4.116, 13.45], [3.771, 0.493, 17.667], [7.794, 4.761, 18.254], [6.307, 3.354, 12.835], [8.381, 5.215, 12.87], [6.061, 2.96, 16.66], [5.161, 4.727, 14.673], [8.894, 0.58, 15.181], [7.455, 8.586, 15.52], [9.026, 9.349, 15.911], [3.303, 0.803, 14.362], [7.678, 2.012, 15.772], [9.794, 9.338, 18.855], [4.918, 9.906, 15.467], [0.276, 6.494, 16.137]]}, "structure_after_r2SCAN": {"cell_angstrom": [10.5, 10.5, 29.0], "elements": "O O O O Si O O Si O O O Si O O Si O O Si O O O O O O O O O O Si O Si O Si O O Si O Si O O O O Si O Si O O Si O O Si Si Si O O Si O O O O O Si Si O Si Si O Si Si Si O O O O O O O O O O Hf Hf Hf Hf Hf O Hf O O Hf Hf O O O O O O O O Hf O O O Hf Hf O Hf O O Hf Hf O Hf O O Hf O O O O O O Hf O O Hf Hf Hf O O Hf Hf Hf O Hf O O O O O O O O O O Be Nb Be O O O Be O O O O O O O O Nb O Nb Be O Nb", "tags": "0100001010110000100011001011011001110111011010101010100011111110001101102121212122212111221212222211221212211112222121111221121121112222111112211111111111111111111111", "positions_angstrom": [[1.927, 1.31, 7.826], [5.111, 6.978, 11.79], [3.949, 4.829, 6.055], [0.362, 1.265, 5.705], [1.901, 1.433, 6.193], [4.692, 8.739, 5.571], [3.367, 6.097, 13.524], [2.369, 4.428, 6.185], [1.966, 0.984, 12.212], [0.579, 6.617, 7.629], [2.318, 7.172, 11.295], [3.583, 7.21, 12.377], [9.398, 4.539, 7.406], [5.057, 4.369, 8.256], [8.849, 8.543, 6.251], [2.846, 0.21, 5.679], [0.859, 9.04, 12.184], [0.757, 1.27, 8.943], [10.086, 7.746, 5.53], [2.122, 8.178, 6.05], [9.783, 0.541, 12.005], [-0.043, 6.519, 12.344], [7.41, 8.107, 5.618], [7.438, 3.297, 8.631], [5.489, 2.65, 10.168], [5.612, 6.641, 6.865], [4.975, 7.802, 9.508], [3.571, 8.645, 13.154], [5.364, 5.053, 6.825], [8.988, 2.388, 10.486], [9.931, 5.122, 12.999], [6.166, 9.104, 7.689], [8.04, 3.655, 7.154], [0.055, 3.885, 12.09], [10.353, 4.845, 9.696], [8.791, 8.425, 9.485], [9.86, 1.13, 8.138], [0.796, 0.038, 11.627], [2.409, 5.086, 15.957], [0.938, 2.575, 9.871], [2.357, 2.89, 5.632], [8.573, 10.035, 9.88], [6.024, 6.929, 10.43], [6.804, 4.389, 6.344], [10.278, 3.45, 10.58], [1.598, 4.3, 7.641], [4.709, 0.915, 12.079], [5.981, 8.136, 6.381], [7.076, 0.899, 11.483], [1.528, 5.65, 5.43], [5.586, 1.159, 10.744], [9.491, 1.085, 6.551], [6.122, 3.926, 9.383], [8.904, 10.156, 6.099], [3.611, 9.394, 7.877], [0.962, 7.053, 6.112], [6.362, 0.99, 14.404], [10.198, 7.885, 10.147], [7.49, 7.656, 10.172], [0.933, 0.041, 9.991], [6.33, 5.332, 10.179], [8.644, 0.831, 10.892], [3.343, 1.393, 12.946], [8.875, 8.168, 7.825], [4.966, 9.235, 8.768], [0.256, 5.11, 8.144], [2.601, 8.815, 15.769], [0.708, 7.597, 11.444], [3.306, 9.262, 6.278], [3.592, 9.307, 14.63], [5.232, 10.533, 9.674], [8.444, 2.309, 6.331], [2.729, 5.966, 23.344], [2.754, -0.179, 19.717], [2.725, 0.717, 23.346], [8.343, 2.876, 14.558], [6.227, 8.406, 23.402], [9.611, 1.91, 19.643], [4.474, 0.756, 21.392], [2.614, 7.449, 19.584], [9.728, 4.595, 21.872], [4.477, 2.01, 22.976], [0.978, 7.258, 22.974], [6.02, 3.595, 18.181], [7.976, 7.259, 22.974], [9.378, 6.21, 17.008], [9.787, 3.304, 18.299], [9.622, 9.975, 19.81], [7.976, 0.759, 21.391], [0.977, 2.008, 22.975], [0.836, 0.679, 19.329], [2.728, 8.407, 23.406], [5.105, 7.02, 15.711], [0.979, 3.48, 21.586], [0.973, 0.758, 21.39], [2.728, 3.158, 23.404], [9.726, 5.963, 23.344], [7.974, 6.009, 21.389], [10.542, 5.06, 14.499], [1.02, 6.18, 19.25], [6.225, 5.965, 23.344], [9.727, 3.154, 23.397], [2.736, 4.868, 19.562], [2.73, 9.845, 21.877], [2.712, 3.612, 17.541], [6.227, 0.716, 23.346], [6.227, 4.595, 21.873], [6.523, 1.978, 19.266], [9.855, 4.773, 19.762], [8.176, 6.074, 19.098], [4.666, 0.777, 19.321], [7.977, 8.732, 21.586], [6.227, 9.845, 21.876], [9.728, 8.403, 23.397], [6.228, 3.157, 23.401], [7.934, 0.536, 19.013], [4.475, 6.006, 21.387], [6.952, 7.253, 18.231], [0.785, 9.592, 18.09], [3.465, 2.471, 16.164], [6.114, 5.058, 19.713], [4.477, 3.48, 21.587], [4.477, 7.257, 22.974], [0.772, 4.631, 17.668], [6.649, 0.048, 17.046], [7.978, 2.01, 22.975], [6.105, 8.483, 16.867], [4.848, 1.05, 15.99], [4.477, 8.73, 21.587], [1.241, 2.234, 18.165], [2.657, 8.804, 17.859], [4.322, 6.24, 19.242], [9.729, 9.845, 21.874], [0.981, 8.731, 21.588], [2.728, 4.595, 21.874], [7.977, 3.481, 21.585], [6.254, -0.503, 19.717], [1.49, 7.096, 17.43], [10.576, 7.78, 15.197], [8.796, 9.235, 17.647], [4.172, 2.628, 18.732], [9.728, 0.713, 23.347], [0.976, 6.006, 21.39], [9.836, 7.369, 19.33], [4.504, 4.971, 17.539], [5.045, 3.523, 13.448], [4.119, 5.607, 15.236], [6.382, 1.553, 13.0], [4.504, 7.904, 18.071], [3.659, 2.911, 13.216], [8.746, 1.733, 17.322], [7.6, 3.795, 13.467], [3.992, 0.027, 17.551], [7.964, 4.27, 18.06], [6.372, 3.067, 12.81], [8.345, 4.991, 12.942], [6.246, 2.506, 16.481], [5.346, 4.412, 14.656], [9.043, 0.041, 15.08], [7.577, 8.093, 15.432], [9.156, 8.826, 15.849], [3.402, 0.468, 14.307], [7.859, 1.505, 15.613], [9.92, 8.836, 18.736], [5.033, 9.496, 15.324], [0.439, 6.068, 16.092]]}, "run_times": ["melt and quench of 2 cells with the learned potential PET-MAD, 64 runs (166 atoms): 3,505 to 8,430 s each on 4 vCPUs (AMD EPYC).", "r²SCAN relaxation, 128 runs (166 atoms): 115 to 928 s each on 16 vCPUs (AMD EPYC, Intel Xeon).", "HSE06 single point, 4 runs (166 atoms): 408 to 660 s each on 16 vCPUs (AMD EPYC, Intel Xeon)."]}